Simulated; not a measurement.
{"formula": "La2Co2In", "space_group": "Pbam", "property": "electric field gradients and quadrupole couplings", "method": {"name": "r²SCAN", "program": "dft", "known_error": "In our tests on 74 crystals, none a known magnet or with a U, 83 quadrupole couplings lay typically 10% from the measured ones, but small ones can be far off, and in four salts with nearly degenerate d orbitals Fe's Mössbauer splittings were mostly 1.6 to 3 times too large."}, "notes": ["The gradients are for atoms at rest. Vzz is the tensor's principal value of largest size. A coupling is the size of eQVzz/h, for the isotope's tabulated quadrupole moment Q (Stone, IAEA, INDC(NDS)-0833, 2021). A site's number counts its element's sites in the structure's order.", "Spin–orbit coupling is left out, which can move the gradients at and beside In. In our tests it moved some heavy elements' by next to nothing, and Bi's in Bi₂Se₃ by over half.", "The gradients are those of the magnetic state, whose order, uneven filling of the orbitals or slight distortion can give a site a gradient or an asymmetry that the structure's symmetry forbids. Where it makes a site's atoms differ, the largest is given. An NQR line leaves out the hyperfine field of that order, which would split it.", "The remaining notes are on the crystal's structure and ground state.", "r²SCAN puts the magnetic metals Cr, Fe and Co too low in energy beside many of their compounds, so one that has been made can seem unstable, most of all where that element is among its competing phases.", "r²SCAN can give a metal moments that are too large, or that the real one lacks, and can choose the wrong order."], "caution": "Some of these results are doubtful; see the notes after them.", "values": {"sites": {"La1": {"Vzz_1e21_V_per_m2": -6.69, "asymmetry": 0.74, "isotope": "139La", "quadrupole_coupling_size_MHz": 33.3, "highest_NQR_line_MHz": 6.73}, "La2": {"Vzz_1e21_V_per_m2": -6.57, "asymmetry": 0.96, "isotope": "139La", "quadrupole_coupling_size_MHz": 32.7, "highest_NQR_line_MHz": 6.31}, "Co1": {"Vzz_1e21_V_per_m2": 1.14, "asymmetry": 0.83, "isotope": "59Co", "quadrupole_coupling_size_MHz": 11.6, "highest_NQR_line_MHz": 2.31}, "Co2": {"Vzz_1e21_V_per_m2": 1.64, "asymmetry": 0.93, "isotope": "59Co", "quadrupole_coupling_size_MHz": 16.7, "highest_NQR_line_MHz": 3.24}, "In": {"Vzz_1e21_V_per_m2": 5.87, "asymmetry": 0.34, "Vzz_axis": "along c", "isotope": "115In", "quadrupole_coupling_size_MHz": 110, "highest_NQR_line_MHz": 18.1}}}, "structure": {"cell": {"a": 7.43, "b": 15.323, "c": 4.151}, "sites": [["La", "4g", 0.1044, 0.2167, 0], ["La", "4g", 0.244, 0.4657, 0], ["Co", "4h", 0.0256, 0.0722, 0.5], ["Co", "4h", 0.1828, 0.8214, 0.5], ["In", "4h", 0.0767, 0.6333, 0.5]], "relaxed_in": "r²SCAN", "starting_structure": "a guess, made by putting other elements into another crystal's structure, and relaxing or resizing it with learned potentials"}, "ground_state": {"method": "r²SCAN", "program": "dft", "energy_above_hull_meV_per_atom": 103, "magnetic_order": "antiferromagnetic"}, "notes_on_the_results": {"notes": ["By Löwdin's projections, In's p orbital along the axis of Vzz holds 0.72 electrons, and the two across it 0.82 each on average. These counts move charge from anions to cations, so they compare only between sites with like neighbours, and to about 0.03 electron. In our tests an imbalance of under 0.2 electron followed the gradient poorly.", "At La1, La2, Co1 and Co2, a coarser mesh of k-points may change the gradient by up to a quarter, or by 0.04 × 10²¹ V/m² where it is small.", "Where the asymmetry is near 1, Vzz's sign and axis say little.", "The remaining notes are on the crystal's structure and ground state.", "Another structure of this formula, one from Alexandria in space group Cmmm, lies 42 meV per atom below the crystal."]}, "run_times": {"this_property": ["r²SCAN single point with electric field gradients, 2 runs (40 atoms, spin-polarised): 3.3 min (64 k-points) and 5.5 min (120 k-points) on 16 vCPUs (Intel Xeon).", "r²SCAN single point (40 atoms, 108 k-points, spin-polarised): 3.0 min on 16 vCPUs (AMD EPYC).", "Together these used 3.1 vCPU-hours."]}}